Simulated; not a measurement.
{"formula": "HgIn2Te2", "space_group": "P2_1/m", "property": "surface energy and work function", "of": {"face": "(0 0 1)", "termination": "Hg, with InTe at 1.99 Å beneath it as cut"}, "method": {"name": "r²SCAN+rVV10 on a slab", "program": "dft", "known_error": "In our r²SCAN tests, work functions were 0.2 eV too low on average and up to 0.7 (37 faces of 16 crystals), and five elements' mean surface energies within 21% of measurement; compounds' are untested."}, "notes": ["The surface stress is rough: in our test on one face of a metal, it went from 0.8 to 1.9 N/m with the mesh and the thickness.", "The cut breaks 7.6 Hg–Hg (3.33 Å) and 7.6 Hg–Te (2.99 Å) bonds per nm², for the two new faces together.", "The slab is bare and stoichiometric. A learned potential (PET-OMat) chose its cut and starting positions, from which r²SCAN+rVV10 relaxed it. A reconstruction may have been missed, and no other thickness was tried.", "The values leave out spin–orbit coupling."], "caution": "Some of these results are doubtful; see the notes after them.", "structure": {"cell": {"a": 6.159, "b": 4.251, "c": 11.544, "beta": 94.18}, "sites": [["Hg", "2e", 0.2003, 0.25, 0.0392], ["In", "2e", 0.738, 0.25, 0.3929], ["In", "2e", 0.7892, 0.25, 0.7873], ["Te", "2e", 0.2378, 0.25, 0.4047], ["Te", "2e", 0.2904, 0.25, 0.788]], "relaxed_in": "r²SCAN+rVV10", "starting_structure": "a calculated one from the Alexandria database", "slab": {"atoms": 10, "thickness_A": 11.5, "surface_cell": {"a": 4.25, "b": 6.16, "gamma": 90.0}}}, "values": {"surface_energy_J_per_m2": 0.38, "work_function_eV": 4.33, "tensile_surface_stress_averaged_over_directions_N_per_m": 0.5, "outer_atoms_move_out_from_slab_middle_A": {"Hg": -0.04}}, "ground_state": {"method": "r²SCAN+rVV10", "program": "dft", "energy_above_hull_meV_per_atom": 86, "magnetic_order": "none"}, "notes_on_the_results": {"notes": ["The atoms of so soft a crystal can stay where the learned potential left them, with forces under the limit, so the outer atoms' moves are unsure.", "Another cut of this face gives 0.37 J/m²."]}, "run_times": {"this_property": ["The learned potential PET-OMat, first guess at the structure, which DFT may not use (10 atoms): 12 s on 4 vCPUs (AMD EPYC).", "The learned potential PET-OMat, screening and relaxations of candidate slabs, 3 runs (at most 112 atoms): from 69 s (1 face) to 4.9 min (14 faces) on 16 vCPUs, summing to 8.2 min.", "r²SCAN+rVV10 relaxation in a fixed cell (10 atoms, 54 k-points, cell with vacuum, 6 steps): 28 s on 4 vCPUs (AMD EPYC 9R45).", "r²SCAN+rVV10 relaxation in a fixed cell (20 atoms, 25 k-points, cell with vacuum, 7 steps): 53 s on 16 vCPUs (AMD EPYC).", "r²SCAN+rVV10 single point (10 atoms, 117 k-points, cell with vacuum): 76 s on 4 vCPUs (AMD EPYC 7R32).", "r²SCAN+rVV10 single point, 3 runs: from 22 s (10 atoms, 780 k-points) to 4.0 min (20 atoms, 64 k-points, cell with vacuum) on 16 vCPUs, summing to 5.3 min.", "r²SCAN+rVV10 single point (20 atoms, 384 k-points): 5 s on one H100 GPU.", "r²SCAN+rVV10 relaxation in a fixed cell, 3 runs (30 atoms, cell with vacuum): from 73 s (36 k-points, 11 steps) to 3.8 min (36 k-points, 7 steps) on 16 vCPUs, summing to 6.3 min.", "r²SCAN+rVV10 single point, 4 runs: from 12 s (10 atoms, 715 k-points) to 60 s (30 atoms, 65 k-points, cell with vacuum) on 16 vCPUs, summing to 2.3 min.", "Together these used 6.3 vCPU-hours and 5 s of an H100.", "These runs were for 5 cuts of its faces together."]}}